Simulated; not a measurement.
{"formula": "Hf8Zn2C3N3", "space_group": "P-3m1", "property": "Bader charges", "method": {"name": "r²SCAN, with Bader's analysis of the density", "program": "our DFT code", "known_error": "In our tests on over 100 crystals, our DFT code's and VASP's mean charges of an element differed by 0.01 e in the median, and by about 0.3 e at most, in perchlorates, where our DFT code's match a calculation with all the electrons."}, "notes": ["Sites are numbered by element in the order of the structure's list, and are given only where an element's atoms differ by 0.05 e or more.", "A Bader charge is not an oxidation state: in a salt it's usually smaller, and in an alloy it also counts how the atoms share the space.", "Our own script averages the atoms' charges, and gives any maximum of the density on a bond between two like atoms of a non-metal or metalloid to those atoms.", "Electrons between the atoms, as in an electride, count as an atom's unless the density has a maximum there.", "The values leave out spin–orbit coupling."], "values": {"mean_charges_e": {"Hf": 1.83, "Zn": -1.08, "C": -2.14, "N": -2.02}, "charges_of_unlike_sites_e": {"Hf1": 1.73, "Hf2": 1.53, "Hf3": 2.0, "Hf4": 2.05}, "mean_basin_volumes_Å3": {"Hf": 12.6, "Zn": 22.6, "C": 13.6, "N": 12.3}}, "structure": {"cell": {"a": 3.251, "c": 24.439}, "sites": [["Hf", "2c", 0, 0, 0.1603], ["Hf", "2c", 0, 0, 0.3434], ["Hf", "2d", "1/3", "2/3", 0.0533], ["Hf", "2d", "1/3", "2/3", 0.4454], ["Zn", "2d", "1/3", "2/3", 0.2532], ["C", "1a", 0, 0, 0], ["C", "2d", "1/3", "2/3", 0.8875], ["N", "1b", 0, 0, 0.5], ["N", "2d", "1/3", "2/3", 0.6053]], "relaxed_in": "r²SCAN", "starting_structure": "a calculated one from the Open Quantum Materials Database"}, "ground_state": {"method": "r²SCAN", "program": "our DFT code", "energy_above_hull_meV_per_atom": 91, "magnetic_order": "none"}, "run_times": {"this_property": ["Our DFT code, r²SCAN single point with Bader charges (16 atoms, 450 k-points): 31 s on 16 vCPUs (Intel Xeon)."]}}